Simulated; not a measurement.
{"material": "amorphous Ge₁₃S₆₄Se₂₃", "family": "infrared chalcogenide glasses", "design": {"base": "S", "second": "Ge", "second_percent": 13, "third": "Se", "third_percent": 23, "fourth": null, "fourth_percent": 0}, "nominal_atomic_percent": {"Ge": 13.0, "S": 64.0, "Se": 23.0}, "method": "One cell of this glass, which learned potentials quenched from the melt and DFT then relaxed. One cell's values scatter about the glass's. The melts were cooled under a load, which was chosen to bring six trial glasses near their measured densities. So fast a quench leaves more disorder than a real glass has, and the composition may really crystallise or unmix. VASP then calculated the cells in r²SCAN+rVV10 at one k-point, without spin. A cell counts as relaxed if no force is over 0.15 eV/Å. A learned potential proposes how the ions follow a strain or a field, and directions in which it slides are pinned. That can leave one cell's modulus a fifth too high. The moduli are Voigt's averages, an upper bound. Neighbours are counted within 0.4 Å of the sum of their covalent radii but not across four-membered rings, and their means are over the atoms. The mean bond length averages each kind of bond's median. The formation energy is from the elements' crystals and molecules, whose runs had their own cutoff and k-meshes, with no correction. The electrons' responses are plain r²SCAN's. The spectrum is of independent electrons on a finer mesh, with the empty bands raised by HSE06's shift. Tauc's line is fitted where α is 100,000 to 400,000 per cm. The index is at 1550 nm, from that spectrum alone. The index leaves out the defects' absorption, below the Tauc gap or under 0.25 eV in r²SCAN. A nearly gapless cell's index can be a fifth from the others'.", "check_against_measurements": {"summary": "Against measurements on chalcogenide films and glasses, this method's mean error, and its root-mean-square error in a change, were: density 3% low and 4% (32 cases, and 1 with no value); Young's modulus 14% low and 20% (32 cases); index 7% high and 11% (18 cases); dielectric constant κ 4% high and 24% (8 cases, and 2 with no value); Tauc gap 22% low and 29% (27 cases). Over amorphous materials of all sorts, they were 1% high and 2% for 50 bond lengths, and 1% high and 13% for 53 coordination numbers. Between like materials the Tauc gap did no better than predicting no change. There were too few cases to judge dielectric constant κ. No formation energy or thermal conductivity was compared.", "properties": {"density": {"bar": "met", "least_change_taken_as_resolved": "10%"}, "Young's modulus": {"bar": "missed, with an error in a change of 20%, against a bar of 13% and 44% for predicting no change", "least_change_taken_as_resolved": "22%"}, "refractive index": {"bar": "missed, with an error in a change of 11%, against a bar of 3.5% and 22% for predicting no change", "least_change_taken_as_resolved": "13%"}, "mean bond length": {"bar": "missed, with an error in a change of 2.7% among films, against a bar of 2% and 22% for predicting no change", "least_change_taken_as_resolved": "4%"}, "mean coordination number": {"bar": "missed, with an error in a change of 13% (15% among films), against a bar of 10% and 69% for predicting no change", "least_change_taken_as_resolved": "17%"}}, "failed": {"Tauc gap, between like materials": "an error in a change of 29%, against a bar of 9% and 24% for predicting no change"}}, "atoms_in_the_cell": {"Ge": 13, "S": 64, "Se": 23}, "density_g_per_cm3": 2.807, "youngs_modulus_gpa": 10.126, "mean_coordination": 2.26, "mean_bond_length_angstrom": 2.205, "formation_energy_ev_per_atom": -0.047, "static_dielectric_constant": 5.594, "refractive_index": 2.154, "tauc_gap_ev": 2.23, "bulk_modulus_gpa": 9.919, "shear_modulus_gpa": 3.807, "electronic_dielectric_constant": 4.787, "hse06_gap_between_levels_at_gamma_ev": 2.416, "failures": [], "structure_from_the_learned_potential": {"cubic_cell_side_angstrom": 14.074, "positions_angstrom": {"Ge": [[0.008, 4.923, 8.477], [11.833, 6.675, 12.159], [13.438, 13.885, 13.689], [7.389, 1.564, 4.307], [12.786, 12.924, 8.627], [6.874, 10.282, 12.373], [7.747, 6.154, 8.368], [4.448, 7.515, 5.585], [8.724, 7.601, 11.148], [13.248, 6.924, 6.054], [1.479, 13.066, 2.186], [4.873, 13.902, 2.942], [11.77, 8.989, 4.707]], "S": [[12.398, 5.117, 7.04], [11.467, 5.146, 10.534], [0.259, 3.35, 2.226], [0.345, 10.235, 3.281], [6.96, 13.823, 5.566], [12.779, 3.637, 3.53], [2.855, 0.719, 2.538], [7.745, 13.376, 11.389], [9.43, 2.429, 4.154], [9.877, 11.506, 7.799], [3.885, 8.367, 13.399], [7.429, 9.433, 0.285], [7.169, 5.506, 0.391], [5.177, 1.291, 8.418], [13.069, 8.303, 11.262], [4.145, 1.842, 11.864], [12.708, 7.095, 3.931], [10.83, 0.951, 3.695], [4.95, 13.978, 5.197], [8.304, 5.542, 10.436], [13.107, 0.983, 9.264], [8.598, 11.524, 11.684], [4.402, 5.665, 6.846], [3.736, 2.751, 13.661], [2.797, 3.892, 4.504], [9.912, 7.465, 13.002], [5.027, 13.198, 8.743], [9.27, 1.132, 13.743], [3.195, 12.713, 8.16], [1.514, 13.677, 13.124], [10.731, 12.408, 9.43], [6.509, 8.419, 5.725], [4.355, 6.822, 3.461], [8.453, 1.427, 8.248], [8.611, 8.235, 8.013], [0.289, 11.418, 9.255], [6.65, 8.382, 11.247], [2.767, 3.678, 9.38], [1.394, 11.809, 4.049], [12.508, 8.888, 6.813], [7.709, 5.277, 2.372], [12.411, 10.672, 3.384], [9.685, 5.809, 2.497], [7.525, 0.188, 13.216], [6.772, 1.864, 9.463], [13.461, 13.813, 1.842], [4.436, 10.731, 5.726], [7.11, 3.702, 13.526], [8.261, 11.052, 1.235], [3.088, 9.232, 6.16], [11.964, 12.531, 12.675], [1.478, 3.353, 7.838], [3.595, 9.782, 12.006], [1.157, 6.853, 8.44], [9.986, 8.48, 9.533], [5.052, 11.884, 2.033], [6.638, 1.027, 2.266], [13.369, 4.359, 10.511], [0.764, 6.35, 13.929], [4.495, 8.715, 2.627], [4.93, 11.38, 12.23], [1.36, 6.708, 6.387], [8.655, 4.673, 6.922], [6.051, 10.117, 6.828]], "Se": [[6.97, 11.27, 2.99], [6.22, 3.472, 5.083], [3.906, 4.925, 13.237], [9.656, 8.012, 2.291], [2.298, 1.866, 10.694], [2.778, 8.839, 1.273], [11.971, 10.691, 13.858], [1.913, 12.603, 10.084], [12.826, 5.533, 14.018], [5.368, 6.317, 8.695], [11.648, 1.172, 10.932], [12.858, 1.931, 12.797], [9.107, 3.115, 12.731], [4.624, 3.345, 3.339], [9.441, 8.858, 4.474], [12.571, 1.811, 4.762], [10.271, 12.953, 6.176], [2.032, 11.853, 0.221], [1.735, 4.885, 2.857], [12.625, 12.72, 6.255], [13.75, 9.406, 13.052], [1.87, 5.381, 12.226], [9.647, 3.234, 8.283]]}}, "structure_relaxed_by_dft": {"cubic_cell_side_angstrom": 14.173, "positions_angstrom": {"Ge": [[0.199, 4.844, 8.693], [11.935, 6.63, 12.329], [13.371, 13.92, 13.97], [7.435, 1.876, 3.667], [13.166, 12.96, 9.079], [7.044, 10.349, 12.364], [7.811, 6.331, 8.342], [4.496, 7.542, 5.512], [8.839, 7.607, 11.189], [13.357, 6.789, 6.215], [1.514, 12.96, 2.2], [4.9, 13.95, 2.924], [11.883, 8.932, 4.924]], "S": [[12.715, 4.861, 7.18], [11.674, 5.113, 10.664], [0.235, 3.294, 2.415], [0.188, 10.07, 2.996], [7.724, 14.13, 4.776], [12.627, 3.748, 3.318], [2.765, 0.488, 2.979], [7.798, 13.395, 11.188], [9.368, 2.565, 2.76], [10.5, 11.669, 7.512], [3.963, 8.47, 13.398], [7.691, 9.54, 0.174], [7.174, 5.704, 0.246], [4.98, 1.161, 8.282], [13.19, 8.365, 11.676], [4.121, 1.951, 12.525], [12.729, 7.021, 4.101], [10.647, 1.091, 3.368], [5.697, 13.875, 5.057], [8.426, 5.582, 10.355], [13.239, 0.969, 9.691], [8.731, 11.61, 11.596], [4.512, 5.731, 6.856], [3.539, 2.952, 0.048], [2.733, 4.01, 4.749], [9.947, 7.315, 13.085], [5.074, 13.199, 8.704], [9.087, 1.207, 13.564], [3.262, 12.517, 8.313], [1.317, 13.892, 13.239], [11.041, 12.238, 9.415], [6.551, 8.494, 5.592], [4.34, 6.801, 3.386], [8.131, 1.58, 7.996], [8.673, 8.442, 8.123], [0.455, 11.579, 10.111], [6.755, 8.381, 11.346], [3.013, 3.823, 9.818], [1.548, 11.374, 3.792], [12.551, 8.697, 7.053], [7.682, 5.517, 2.243], [12.512, 10.667, 3.645], [9.665, 6.021, 2.438], [7.439, 0.142, 12.977], [6.489, 1.893, 9.344], [13.558, 13.712, 2.02], [4.453, 10.807, 5.641], [7.008, 3.898, 13.514], [8.262, 11.214, 1.218], [3.136, 9.259, 6.091], [11.896, 12.552, 12.947], [1.841, 3.364, 8.222], [3.771, 9.926, 12.039], [1.199, 6.866, 8.585], [10.092, 8.571, 9.608], [4.995, 11.956, 1.924], [6.228, 1.233, 1.869], [13.565, 4.302, 10.718], [0.604, 6.456, 0.167], [4.575, 8.67, 2.517], [5.122, 11.495, 12.308], [1.396, 6.731, 6.537], [8.631, 4.888, 6.806], [6.089, 10.209, 6.681]], "Se": [[6.853, 11.216, 2.891], [6.265, 3.531, 4.912], [3.801, 5.089, 13.731], [9.745, 8.229, 2.397], [2.448, 2.031, 11.137], [2.871, 8.938, 1.161], [11.732, 10.719, 14.154], [2.159, 12.914, 10.31], [12.814, 5.496, 0.074], [5.437, 6.604, 8.635], [11.656, 1.152, 11.232], [12.724, 1.904, 13.203], [8.908, 3.174, 12.56], [4.374, 3.139, 3.496], [9.541, 8.912, 4.636], [11.991, 2.211, 4.761], [11.27, 13.304, 6.275], [2.103, 12.081, 0.072], [1.607, 4.902, 3.083], [13.554, 12.883, 6.732], [13.532, 9.342, 13.65], [1.809, 5.613, 12.665], [9.457, 3.267, 8.11]]}}, "run_times": ["melt and quench on a learned NEP in LAMMPS, and an anneal on PET-MAD-S 1.6, 6 runs (100 atoms): 1,161 to 1,206 s each on 4 vCPUs (AMD EPYC).", "r²SCAN+rVV10 relaxation in VASP, 6 runs (100 atoms): 312 to 2,002 s each on 16 vCPUs (AMD EPYC, Intel Xeon).", "r²SCAN response to a field in VASP, 4 runs (100 atoms): 1,005 to 2,831 s each on 16 vCPUs (AMD EPYC, Intel Xeon).", "r²SCAN+rVV10 force constants in VASP, 4 runs (100 atoms): 421 to 853 s each on 16 vCPUs (AMD EPYC, Intel Xeon).", "r²SCAN+rVV10 elastic constants in VASP, 6 runs (100 atoms): 709 to 1,037 s each on 16 vCPUs (AMD EPYC, Intel Xeon).", "HSE06 levels in VASP, 4 runs (100 atoms): 95 to 291 s each on 16 vCPUs (AMD EPYC).", "r²SCAN optical spectrum in VASP, 4 runs (100 atoms): 483 to 929 s each on 16 vCPUs (AMD EPYC, Intel Xeon)."]}